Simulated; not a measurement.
{"material": "ZrO2 with Y on 12.5% of the cation sites and compensating vacancies on 3.12% of the O sites, as a (001) film at 0% biaxial strain", "series": ["ZrO2 with 2n Y on cation sites and n anion vacancies, in a cell of 32 formula units, as a (001) film at 0% strain: the number n changes", "Fluorite oxides with 4 Y on cation sites and 2 anion vacancies, in a cell of 32 formula units, as a (001) film at 0% strain: the host changes", "ZrO2 with 4 X on cation sites and 2 anion vacancies, in a cell of 32 formula units, as a (001) film at 0% strain: the element X changes", "ZrO2 with 4 Y on cation sites and 2 anion vacancies, in a cell of 32 formula units, as a (001) film: the strain changes"], "method": "Plane-wave PAW DFT in our DFT code, with static nuclei, in a neutral periodic cell of 32 formula units, Zr28Y4O62. Structures were searched with the learned potential PET-MAD, which also proposed the steps, and relaxed on r²SCAN+rVV10's forces at the k-point (¼, ¼, ¼). Values in r²SCAN, PBEsol and LDA are each relaxed again in that functional, on its own lattice, and HSE06's are single points on the r²SCAN+rVV10 structures. Energies, gaps and charges are taken on four k-points that include Γ, after a search for lower electronic states, which also tries spin in the main method, and in the others if the gap is narrow. A gap is between the last filled and the first empty level there, a defect's included. The smooth cutoff is centred at 570 eV, or 510 eV in HSE06. The film is a bulk cell with no surfaces, whose plane is held at this strain from the same composition's stress-free polar phase (positive is tensile). It can stretch and shear out of that plane. The polar phase's long axis is a, its polar and spacer layers alternate along b, and its polar axis is c. Space groups are those of the pure oxides. The starting state was tested for a plateau by relaxing its atoms further, towards 0.001 eV/Å, and then its cell if they moved, and any fall of over 0.5 meV per formula unit was kept. The reversed states and any minimum on a route weren't tested so. The cations are in one fixed quasi-random arrangement. Coordinations are Hoppe's effective ones, with their weighted bond lengths. The dopants' and vacancies' sites aren't searched again in the reversed state, so it can differ in energy. Uniform reversal is a climbing elastic band on which the rows of anions along c are held in step, as is the ions' net shift along a and b. The atoms are otherwise free. A barrier is its top over the starting state. That top wasn't tested for a second unstable direction, so a lower way may lie beside it. The polarisation is half the charge that a reversal moves along c, by Berry phases. Those phases, and the images' and the reversed state's energies, are at (¼, ¼, ¼). The steepest slope is the field along c at which the band's own path would run downhill throughout. Nothing is relaxed in a field, so it only estimates the intrinsic coercive field. Real films switch by nuclei and moving walls, at lower fields.", "known_errors": ["The checks against measurements give mean differences, for r²SCAN+rVV10 unless another method is named. Our marks were set beforehand. A value's is in brackets, and changes between compositions or stresses have to be within 50% of their size, with 80% going the right way.", "The polarisation by the tetragonal route, against spontaneous ones inferred from Y-doped HfO2 films: 12% off on 3 values (mark 20%). This met our marks.", "That polarisation, against √3 times the remanent one of (111) HfO2 films with Ce, Y or Zr: 2.1 times as large on 5 values (mark 20%); the changes are 46% off; 2 of 2 go the right way. This missed our marks. A remanent value counts only the part of a film that is polar and switches.", "The steepest slope of a uniform reversal's energy against its polarisation, on the route where it's least, against the coercive fields along c of (111) HfO2 films with Ce, Y or Zr: 7.7 times as large on 5 values (mark 50%). This missed our marks. Films switch by nuclei and moving walls.", "Barriers have no measured values. Other dopants weren't checked, nor the effects of vacancies or strain.", "VASP's r²SCAN+rVV10 differs by 4% on 22 barriers (of 74 meV per formula unit on average).", "In undoped crystals, on 24 barriers (of 106 meV per formula unit on average), the differences from the RPA are 5% for r²SCAN+rVV10, 7% for r²SCAN, 5% for PBEsol, 9% for LDA and 12% for HSE06.", "The free path is searched twice, the second time harder, and the lower sound one is kept. ", "Our DFT code warns that the Berry phases' mesh is coarse, but 2×2×4 k-points changed 15 polarisations by 0.3% at most.", "Another quasi-random arrangement of the dopants changed 48 uniform barriers by 11% on average, and 37 meV per formula unit at most."], "doubts": ["Some of these results are doubtful; see the notes after them."], "starting_state": {"r²SCAN+rVV10": {"a_b_c_A": [5.283, 5.101, 5.154], "angles_deg": [89.5, 89.9, 90.0], "volume_per_cation_site_A3": 34.72, "by_element": {"Y": {"coordination": 6.8, "bond_A": 2.296, "bader_charge_e": 2.26}, "Zr": {"coordination": 6.5, "bond_A": 2.137, "bader_charge_e": 2.68}, "O": {"coordination": 3.3, "bond_A": 2.149, "bader_charge_e": -1.35}}, "mean_anion_shifts_from_fluorite_A": {"tetragonal_along_a": 0.312, "polar_along_c": 0.243, "antipolar_along_c": 0.236}, "mean_stress_in_the_plane_GPa": 0.0}, "gap_eV": {"r²SCAN+rVV10": 3.87, "HSE06": 4.96}}, "uniform_reversal": {"by the tetragonal structure": {"motion": "The threefold oxygens go back through their fluorite sites, and the same layers end polar.", "no_band_to_a_reversed_state": "In r²SCAN+rVV10 the reversed state relaxed to a structure nearer to the tetragonal phase. It ended 0.22 Å rms from the pure tetragonal phase, with 1 atom over 0.7 Å from its sites, and 12% of the way to the antipolar phase.", "r²SCAN+rVV10": {"tetragonal_minimum": "a distorted one, in which only 57% of the Hf and Zr that could have eight bonds keep them", "anions'_mean_travel_against_the_cations_A": 0.232, "effective_charge_of_an_anion_over_that_travel_e": -2.0, "images": {"charge_switched_uC_per_cm2": [0.0, 5.9, 13.9, 19.7, 27.3, 35.5, 41.4], "energy_meV_per_formula_unit": [0.0, 3.5, 8.0, 5.1, -5.6, -18.7, -23.6], "largest_force_left_eV_per_A": 0.04}}, "top": {"r²SCAN+rVV10": {"a_b_c_A": [5.283, 5.101, 5.146], "angles_deg": [89.9, 89.9, 90.0], "volume_per_cation_site_A3": 34.67, "by_element": {"Y": {"coordination": 7.0, "bond_A": 2.307, "bader_charge_e": 2.26}, "Zr": {"coordination": 6.3, "bond_A": 2.136, "bader_charge_e": 2.68}, "O": {"coordination": 3.3, "bond_A": 2.15, "bader_charge_e": -1.36}}, "mean_anion_shifts_from_fluorite_A": {"tetragonal_along_a": 0.274, "polar_along_c": 0.157, "antipolar_along_c": 0.137}, "mean_stress_in_the_plane_GPa": 0.8}, "gap_eV": {"r²SCAN+rVV10": 4.09, "HSE06": 5.19}}}, "with the layers changing roles": {"motion": "The spacer layers turn polar as the polar ones turn into spacers. Halfway is the Pbcn structure, or the tetragonal one where the antipolar shift vanishes.", "no_band_to_a_reversed_state": "In r²SCAN+rVV10 the reversed state relaxed to a structure nearer to the tetragonal phase. It ended 0.21 Å rms from the pure tetragonal phase, with 1 atom over 0.7 Å from its sites, and 12% of the way to the antipolar phase."}, "across the cation planes": {"motion": "The threefold oxygens go on through a plane of cations, by the Pbcm structure. That moves charge the opposite way to the other two routes.", "no_band_to_a_reversed_state": "In r²SCAN+rVV10 the reversed state relaxed to a structure nearer to the tetragonal phase. It ended 0.17 Å rms from the pure tetragonal phase, with 0 atoms over 0.7 Å from its sites, and 13% of the way to the polar phase."}}, "notes_on_the_results": {"doubts": ["Of two searches for the stress-free polar phase, before any neutral vacancy was added, the less distorted cell was kept, which lay 15% of the way to another phase or variant. The other, at 28%, was 20 meV per formula unit lower in r²SCAN+rVV10."]}, "run_times": ["tighter r²SCAN+rVV10 relaxations of the phases in our DFT code, 6 runs (94 atoms): 46 to 101 s each on 8 vCPUs (AMD EPYC 9755, Intel Xeon).", "one route's r²SCAN+rVV10 relaxations and elastic bands in our DFT code, with starts and steps from PET-MAD, 3 runs (94 atoms): 285 to 848 s each on 8 vCPUs (AMD EPYC 9755, Intel Xeon 6975P-C).", "r²SCAN+rVV10 single points in our DFT code, with a search for lower electronic states and Bader charges (94 atoms): 950 s on 8 vCPUs (AMD EPYC 9755).", "the phases, bands and saddle relaxed again in r²SCAN, in our DFT code, with steps from PET-MAD (94 atoms): 249 s on 8 vCPUs (AMD EPYC 9755).", "tighter r²SCAN relaxations of the phases in our DFT code (94 atoms): 204 s on 8 vCPUs (AMD EPYC 9755).", "r²SCAN single points in our DFT code, with a search for lower electronic states (94 atoms): 344 s on 8 vCPUs (AMD EPYC 9755).", "the phases, bands and saddle relaxed again in PBEsol, in our DFT code, with steps from PET-MAD (94 atoms): 218 s on 8 vCPUs (AMD EPYC 9755).", "tighter PBEsol relaxations of the phases in our DFT code (94 atoms): 159 s on 8 vCPUs (AMD EPYC 9755).", "PBEsol single points in our DFT code, with a search for lower electronic states (94 atoms): 106 s on 8 vCPUs (AMD EPYC 9755).", "the phases, bands and saddle relaxed again in LDA, in our DFT code, with steps from PET-MAD (94 atoms): 391 s on 8 vCPUs (AMD EPYC 9755).", "tighter LDA relaxations of the phases in our DFT code (94 atoms): 170 s on 8 vCPUs (AMD EPYC 9755).", "LDA single points in our DFT code, with a search for lower electronic states (94 atoms): 81 s on 8 vCPUs (AMD EPYC 9755).", "HSE06 single points in our DFT code, with a search for lower electronic states (94 atoms): 42 s on one H100.", "r²SCAN+rVV10 single points in our DFT code, with a search for lower electronic states and Berry phases (94 atoms): 421 s on 8 vCPUs (AMD EPYC 9755)."]}